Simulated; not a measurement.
{"reaction": "TiF4(OMe2) → TiF4 + Me2O", "what": "Loss of OMe2 from (dimethyl ether)tetrafluorotitanium as a neutral molecule, in the gas", "ligands": {"OMe2": "dimethyl ether"}, "about": "Each species is calculated as one uncharged molecule in vacuum, in its lowest form found, whatever its form in a real solid, liquid or vapour. Molecules are chosen to fill series, and some have never been made.", "series": ["Loss of OMe2 from MF4(OMe2) as a neutral molecule, in the gas", "Loss of L from TiF4L as a neutral molecule, in the gas", "Loss of OMe2 from Ti(OMe2)Z4 as a neutral molecule, in the gas"], "method": {"program": "The DFT code, in Gaussian basis sets, with all electrons and scalar relativity (X2C).", "structures": "Shapes, conformers and spins were searched with the learned potential OrbMol-v2. The lowest few of each spin were then relaxed in PBE0-D3(BJ), which also gave the harmonic vibrations. That used x2c-TZVPPall on C and H, and the energies' basis on other atoms.", "energies": "Single points on those structures, each with a search for lower electronic states, in x2c-TZVPPall (quadruple zeta from K on) with added diffuse functions, and with no counterpoise correction. Open shells are unrestricted, and so is a singlet where that lowers it. Each species has the spin that is lowest in ωB97M-V, which is the main method. ωB97M(2) is a double hybrid.", "CCSD(T)": "On restricted Hartree–Fock orbitals, in x2c-TZVPPall, plus MP2's change on going to x2c-QZVPPall with added diffuse functions. Hf to Hg instead have cc-pwCVTZ-PP and cc-pwCVQZ-PP, with core potentials. The valence is correlated, with any shells just under it, and the rest is frozen. It isn't extrapolated to a complete basis.", "thermal_terms": "An ideal gas at 1 bar, of rigid rotors with PBE0-D3(BJ)'s unscaled harmonic vibrations. The entropy of modes under about 100 cm⁻¹ is damped by Grimme's formula. Only one conformer counts, so entropies and free energies of floppy molecules are rough. All the methods share these terms, and the spin–orbit shift.", "charges_and_bond_orders": "Intrinsic charges and spin populations come from the DFT code's own form of intrinsic atomic orbitals, and bond orders are Wiberg–Mayer indices in similar orbitals.", "spin_orbit_coupling": "Only degenerate radicals' first-order lowering is counted, from their PBE0 orbitals, or for a free atom from the DFT code's built-in PBE atom."}, "check_against_measurements": "This reaction counts as unchecked, as the check had too few cases like it. On 25 measured binding enthalpies of neutral ligands (mostly CO on transition metals, and amines and ethers on group 13), ωB97M-V is off by a mean of 13 kJ/mol (12%), and misses the marks that were set beforehand.", "check_of_the_search": "Of 139 random reactions that were searched again, with 2.5 times the effort and other random starts, 0 of 263 species and 2 of 32 saddles came out over 4 kJ/mol lower. The largest fall in a barrier was 41 kJ/mol (13%). The reaction enthalpies moved by a mean of 0.1 kJ/mol (0.04%). That leaves out 1 whose repeat hadn't ended.", "products_less_reactants": {"enthalpy_at_298_K_kJ_per_mol": {"ωB97M-V": 61.5, "PBE0-D3(BJ)": 54.0, "r²SCAN-D4": 61.4, "ωB97M(2)": 63.7, "CCSD(T)": 71.0}, "agreement": "The 5 values agree on its sign. They span 17 kJ/mol, or 28% of ωB97M-V's.", "its_parts_kJ_per_mol": {"ωB97M-V electronic energy": 68.6, "spin–orbit shift": 0.0, "PBE0-D3(BJ) zero-point energy": -7.1, "heating to 298 K": 0.0}, "PBE0-D3(BJ)_entropy_at_298_K_J_per_mol_K": 144, "ωB97M-V_Gibbs_energy_at_1_bar_kJ_per_mol": {"298 K": 19, "500 K": -12, "700 K": -41}, "D3(BJ)_dispersion's_part_of_PBE0's_value_kJ_per_mol": 11.9}, "the_broken_bond_in_PBE0-D3(BJ)": {"ligand": "OMe2", "distances_Å": {"Ti–O": 2.263}, "bond_order": 0.21, "relaxed_force_constant_N_per_m": 58, "ligand's_intrinsic_charge_e": 0.12, "ligand's_Bader_charge_e": 0.07, "electronic_energy_to_part_the_unrelaxed_fragments_kJ_per_mol": 95, "their_relaxation_afterwards_kJ_per_mol": {"the rest": -31, "the ligand": -3}}, "ceilings_on_the_rate": {"method": "A rough ceiling, as no path was searched: the equilibrium constant, times the rate at which the two products would rejoin if every collision of hard spheres 5 Å across did so, and at most kT/h. A barrier to rejoining, a change of spin or the need to line up makes the real rate lower, perhaps by powers of ten. It's the forward rate alone, in the high-pressure limit, so a small molecule at a reactor's pressure can be far slower, and a surface far faster. The rates aren't checked against measurements, and an error of 10 kJ/mol changes one 8-fold at 300 °C. The methods share their entropies, whose error can be tenfold too, and isn't in the spread.", "200 °C": {"log10_of_the_rate_per_s": {"ωB97M-V": 10.7, "PBE0-D3(BJ)": 11.5, "r²SCAN-D4": 10.7, "ωB97M(2)": 10.4, "CCSD(T)": 9.6}, "spread_across_methods_in_powers_of_ten": 1.9, "in_ωB97M-V": {"set_by": "the products' parting", "ΔH_kJ_per_mol": 59, "log10_of_the_prefactor_of_exp(−ΔH/RT)_per_s": 17.2}}, "300 °C": {"log10_of_the_rate_per_s": {"ωB97M-V": 11.8, "PBE0-D3(BJ)": 12.5, "r²SCAN-D4": 11.9, "ωB97M(2)": 11.6, "CCSD(T)": 11.0}, "spread_across_methods_in_powers_of_ten": 1.5, "in_ωB97M-V": {"set_by": "the products' parting", "ΔH_kJ_per_mol": 57, "log10_of_the_prefactor_of_exp(−ΔH/RT)_per_s": 17.0}}, "400 °C": {"log10_of_the_rate_per_s": {"ωB97M-V": 12.6, "PBE0-D3(BJ)": 13.1, "r²SCAN-D4": 12.7, "ωB97M(2)": 12.5, "CCSD(T)": 11.9}, "spread_across_methods_in_powers_of_ten": 1.2, "at the cap that kT/h sets": ["PBE0-D3(BJ)"], "in_ωB97M-V": {"set_by": "the products' parting", "ΔH_kJ_per_mol": 55, "log10_of_the_prefactor_of_exp(−ΔH/RT)_per_s": 17.0}}}, "species": [{"species": "TiF4(OMe2)", "name": "(dimethyl ether)tetrafluorotitanium", "formula": "C2H6F4OTi", "spin": "singlet", "starts_relaxed": {"by the learned potential": 40, "by DFT, until clearly higher": 1}, "in_PBE0-D3(BJ)": {"bonds_to_the_centre": [{"ligand": "F", "count": 3, "distances_Å": {"Ti–F": 1.764}, "bond_order": 0.84, "relaxed_force_constant_N_per_m": 401, "ligand's_intrinsic_charge_e": -0.48}, {"ligand": "F", "count": 1, "distances_Å": {"Ti–F": 1.752}, "bond_order": 0.89, "relaxed_force_constant_N_per_m": 438, "ligand's_intrinsic_charge_e": -0.45}, {"ligand": "OMe2", "count": 1, "distances_Å": {"Ti–O": 2.263}, "bond_order": 0.21, "relaxed_force_constant_N_per_m": 58, "ligand's_intrinsic_charge_e": 0.12}], "angles_degrees": {"F–Ti–F": [99, 117, 120], "F–Ti–O": [81, 180]}, "centre's_charge_e": {"intrinsic": 1.77, "Bader": 2.5}, "dipole_moment_D": 4.84, "highest_filled_level_eV": -9.1, "orbital_gap_eV": 6.73, "zero_point_energy_kJ_per_mol": 241.8, "entropy_at_298_K_J_per_mol_K": 427, "strongest_harmonic_infrared_bands_[cm⁻¹,km/mol]": [[744, 330], [768, 480], [949, 61], [1112, 68], [3041, 62]], "atoms_Å": "Ti 0.000 0.000 0.000; F 1.243 -0.089 -1.249; F -0.128 -1.706 0.377; F 0.506 0.591 1.581; F -1.651 0.283 -0.545; C -0.291 2.616 -1.764; O 0.157 2.207 -0.479; C 1.367 2.859 -0.115; H -0.423 3.701 -1.774; H 0.433 2.325 -2.529; H -1.245 2.129 -1.947; H 1.220 3.941 -0.149; H 2.172 2.574 -0.799; H 1.611 2.552 0.898"}}, {"species": "TiF4", "name": "titanium tetrafluoride", "formula": "F4Ti", "spin": "singlet", "starts_relaxed": {"by the learned potential": 16, "by DFT, until clearly higher": 3}, "in_PBE0-D3(BJ)": {"bonds_to_the_centre": [{"ligand": "F", "count": 4, "distances_Å": {"Ti–F": 1.741}, "bond_order": 0.9, "relaxed_force_constant_N_per_m": 475, "ligand's_intrinsic_charge_e": -0.45}], "angles_degrees": {"F–Ti–F": [109]}, "centre's_charge_e": {"intrinsic": 1.79, "Bader": 2.48}, "dipole_moment_D": 0.0, "highest_filled_level_eV": -12.5, "orbital_gap_eV": 9.49, "zero_point_energy_kJ_per_mol": 25.0, "entropy_at_298_K_J_per_mol_K": 307, "strongest_harmonic_infrared_bands_[cm⁻¹,km/mol]": [[219, 54], [805, 778]], "atoms_Å": "Ti 0.000 0.000 0.000; F 1.258 -0.965 -0.717; F 0.548 1.645 0.156; F -0.392 -0.633 1.573; F -1.415 -0.046 -1.013"}}, {"species": "Me2O", "name": "dimethyl ether", "formula": "C2H6O", "smiles": "COC", "spin": "singlet"}], "run_times": ["search over shapes, conformers and spins, with the learned potential OrbMol-v2, 3 runs (5 to 14 atoms): 13 to 143 s each on 4 vCPUs (AMD EPYC).", "PBE0-D3(BJ) relaxations and vibrations, in the DFT code (14 atoms): 142 s on 8 vCPUs (AMD EPYC).", "single points in four functionals, with PBE0's charges and bond orders, in the DFT code (14 atoms): 63 s on 8 vCPUs (AMD EPYC).", "PBE0-D3(BJ) relaxations and vibrations, in the DFT code, 2 runs (5 to 9 atoms): 11 to 115 s each on 4 vCPUs (AMD EPYC).", "single points in four functionals, with PBE0's charges and bond orders, in the DFT code, 2 runs (5 to 9 atoms): 22 to 32 s each on 4 vCPUs (AMD EPYC).", "CCSD(T) in a triple-zeta basis, and MP2 in a quadruple-zeta one, in the DFT code (14 atoms): 338 s on 16 vCPUs (AMD EPYC).", "CCSD(T) in a triple-zeta basis, and MP2 in a quadruple-zeta one, in the DFT code, 2 runs (5 to 9 atoms): 9 to 19 s each on 8 vCPUs (AMD EPYC).", "PBE0-D3(BJ) single points of the two unrelaxed fragments, in the DFT code (5 atoms): 9 s on 4 vCPUs (AMD EPYC)."]}